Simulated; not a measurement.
{"formula": "CuRu2(P2O7)2", "space_group": "P-1", "property": "electric field gradients and quadrupole couplings", "method": {"name": "r²SCAN", "program": "dft", "known_error": "In our tests on 74 crystals, none a known magnet or with a U, 83 quadrupole couplings lay typically 10% from the measured ones, but small ones can be far off, and in four salts with nearly degenerate d orbitals Fe's Mössbauer splittings were mostly 1.6 to 3 times too large."}, "notes": ["The gradients are for atoms at rest. Vzz is the tensor's principal value of largest size. A coupling is the size of eQVzz/h, for the isotope's tabulated quadrupole moment Q (Stone, IAEA, INDC(NDS)-0833, 2021). A site's number counts its element's sites in the structure's order.", "The gradients are those of the magnetic state, whose order, uneven filling of the orbitals or slight distortion can give a site a gradient or an asymmetry that the structure's symmetry forbids. Where it makes a site's atoms differ, the largest is given. An NQR line leaves out the hyperfine field of that order, which would split it.", "The remaining notes are on the crystal's structure and ground state.", "r²SCAN binds monovalent Cu in oxides too weakly against divalent Cu and the metal, by about 0.1 eV for each Cu atom in our test against measurement. So it makes Cu₂O unstable against CuO and Cu, though the real one is stable.", "Without a U, r²SCAN can turn an insulating oxide or halide with moments into a metal.", "r²SCAN can give a metal moments that are too large, or that the real one lacks, and can choose the wrong order."], "caution": "Some of these results are doubtful; see the notes after them.", "structure": {"cell": {"a": 4.82, "b": 6.767, "c": 8.178, "alpha": 92.75, "beta": 92.12, "gamma": 107.6}, "sites": [["Cu", "1a", 0, 0, 0], ["Ru", "1b", 0, 0, 0.5], ["Ru", "1e", 0.5, 0.5, 0], ["P", "2i", 0.0363, 0.66, 0.7695], ["P", "2i", 0.3833, 0.7471, 0.3134], ["O", "2i", 0.1467, 0.8473, 0.6707], ["O", "2i", 0.1241, 0.2858, 0.0804], ["O", "2i", 0.1772, 0.8804, 0.3216], ["O", "2i", 0.1961, 0.5125, 0.343], ["O", "2i", 0.2802, 0.5753, 0.817], ["O", "2i", 0.3839, 0.2151, 0.5496], ["O", "2i", 0.4869, 0.751, 0.1389]], "relaxed_in": "r²SCAN", "starting_structure": "a calculated one from the Materials Project"}, "values": {"sites": {"Cu": {"Vzz_1e21_V_per_m2": -4.27, "asymmetry": 0.19, "Vzz_axis": "towards a neighbouring O", "isotope": "63Cu", "quadrupole_coupling_size_MHz": 22.7, "highest_NQR_line_MHz": 11.4}, "Ru1": {"Vzz_1e21_V_per_m2": 15.8, "asymmetry": 0.55, "isotope": "101Ru", "quadrupole_coupling_size_MHz": 175, "highest_NQR_line_MHz": 50.0}, "Ru2": {"Vzz_1e21_V_per_m2": -13.3, "asymmetry": 0.38, "isotope": "101Ru", "quadrupole_coupling_size_MHz": 148, "highest_NQR_line_MHz": 43.2}, "P1": {"Vzz_1e21_V_per_m2": 4.13, "asymmetry": 0.87}, "P2": {"Vzz_1e21_V_per_m2": 5.77, "asymmetry": 0.2}, "O1": {"Vzz_1e21_V_per_m2": 10.7, "asymmetry": 0.14, "isotope": "17O", "quadrupole_coupling_size_MHz": 6.62, "highest_NQR_line_MHz": 1.98}, "O2": {"Vzz_1e21_V_per_m2": -10.5, "asymmetry": 0.56, "isotope": "17O", "quadrupole_coupling_size_MHz": 6.53, "highest_NQR_line_MHz": 1.86}, "O3": {"Vzz_1e21_V_per_m2": 10.4, "asymmetry": 0.4, "isotope": "17O", "quadrupole_coupling_size_MHz": 6.42, "highest_NQR_line_MHz": 1.87}, "O4": {"Vzz_1e21_V_per_m2": 13.4, "asymmetry": 0.43, "isotope": "17O", "quadrupole_coupling_size_MHz": 8.3, "highest_NQR_line_MHz": 2.41}, "O5": {"Vzz_1e21_V_per_m2": 11.0, "asymmetry": 0.2, "isotope": "17O", "quadrupole_coupling_size_MHz": 6.81, "highest_NQR_line_MHz": 2.03}, "O6": {"Vzz_1e21_V_per_m2": 10.9, "asymmetry": 0.22, "isotope": "17O", "quadrupole_coupling_size_MHz": 6.75, "highest_NQR_line_MHz": 2.01}, "O7": {"Vzz_1e21_V_per_m2": 9.78, "asymmetry": 0.49, "isotope": "17O", "quadrupole_coupling_size_MHz": 6.05, "highest_NQR_line_MHz": 1.74}}}, "ground_state": {"method": "r²SCAN", "program": "dft", "energy_above_hull_meV_per_atom": 18, "magnetic_order": "ferromagnetic"}, "notes_on_the_results": {"notes": ["By Löwdin's projections, Cu's d orbitals hold 9.68 electrons, and dxy + dx²−y² − (dxz + dyz)/2 − dz² is +0.26, with z along the axis of Vzz. These counts move charge from anions to cations, so they compare only between sites with like neighbours, and to about 0.03 electron. A positive imbalance makes Vzz more positive, but uneven p orbitals, which aren't counted, often outweigh it.", "At Ru1, Ru2, P1, P2, O1, O2, O3, O4, O5, O6 and O7, a coarser mesh of k-points may change the gradient by up to a quarter, or by 0.04 × 10²¹ V/m² where it is small.", "Where the asymmetry is near 1, Vzz's sign and axis say little.", "The remaining notes are on the crystal's structure and ground state.", "The ground state's Fermi level lies about 0.8 eV below a gap of about 0.8 eV, with 3 holes between them for every 21 atoms.", "The ground state leaves out spin–orbit coupling, which is strong on Ru, and can change or remove the moments, and with them the order and any gap."]}, "run_times": {"this_property": ["r²SCAN single point with electric field gradients, 2 runs (21 atoms, spin-polarised): 2.0 min (378 k-points) and 5.9 min (780 k-points) on 16 vCPUs (AMD EPYC).", "r²SCAN single point (21 atoms, 480 k-points, spin-polarised): 3.3 min on 16 vCPUs (AMD EPYC).", "Together these used 3.0 vCPU-hours."]}}